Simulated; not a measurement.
{"formula": "Ra3MgNb2O9", "space_group": "P-3m1", "property": "electric field gradients and quadrupole couplings", "method": {"name": "r²SCAN", "program": "dft", "known_error": "In our tests on 74 crystals, 83 quadrupole couplings of various elements lay typically 10% from the measured ones, and within 25% four times in five, though small ones can be far off."}, "notes": ["The gradients are for atoms at rest. Vzz is the tensor's principal value of largest size. A coupling is the size of eQVzz/h, for the isotope's tabulated quadrupole moment Q (Stone, IAEA, INDC(NDS)-0833, 2021). A site's number counts its element's sites in the structure's order.", "We haven't compared a gradient at Ra1 and Ra2 with measurement, so the known error doesn't cover it.", "The values leave out spin–orbit coupling.", "The remaining notes are on the crystal's structure and ground state.", "Nearly all the compounds of Ra from which the hull is built are copies of like elements' compounds, so a missing competing phase is likelier than usual.", "In a wide-gap oxide of Ti, V, Nb, Ta, Mo or W, the gap in r²SCAN is typically 0 to 15% below the measured edge of absorption, by our tests."], "structure": {"cell": {"a": 5.868, "c": 7.2}, "sites": [["Ra", "1a", 0, 0, 0], ["Ra", "2d", "1/3", "2/3", 0.3329], ["Mg", "1b", 0, 0, 0.5], ["Nb", "2d", "1/3", "2/3", 0.8223], ["O", "3e", 0.5, 0, 0], ["O", "6i", 0.1736, 0.8264, 0.6765]], "relaxed_in": "r²SCAN", "starting_structure": "a guess, made by putting other elements into another crystal's structure, with its cell estimated from like compounds, by learned potentials and a fit to DFT's volumes"}, "values": {"sites": {"Ra1": {"Vzz_1e21_V_per_m2": 2.35, "asymmetry": 0.0}, "Ra2": {"Vzz_1e21_V_per_m2": -0.75, "asymmetry": 0.0}, "Mg": {"Vzz_1e21_V_per_m2": -0.105, "asymmetry": 0.0, "isotope": "25Mg", "quadrupole_coupling_size_MHz": 0.505, "highest_NQR_line_MHz": 0.151}, "Nb": {"Vzz_1e21_V_per_m2": 0.88, "asymmetry": 0.0, "Vzz_axis": "along c", "isotope": "93Nb", "quadrupole_coupling_size_MHz": 6.78, "highest_NQR_line_MHz": 1.13}, "O1": {"Vzz_1e21_V_per_m2": 2.49, "asymmetry": 0.06, "isotope": "17O", "quadrupole_coupling_size_MHz": 1.54, "highest_NQR_line_MHz": 0.461}, "O2": {"Vzz_1e21_V_per_m2": 1.0, "asymmetry": 0.09, "isotope": "17O", "quadrupole_coupling_size_MHz": 0.619, "highest_NQR_line_MHz": 0.186}}}, "ground_state": {"method": "r²SCAN", "program": "dft", "energy_above_hull_meV_per_atom": 0, "magnetic_order": "none"}, "notes_on_the_results": {"notes": ["By Löwdin's projections, Nb's d orbitals hold 3.08 electrons, and dxy + dx²−y² − (dxz + dyz)/2 − dz² is +0.01, with z along the axis of Vzz. These counts move charge from anions to cations, so they compare only between sites with like neighbours, and to about 0.03 electron. A positive imbalance makes Vzz more positive, but uneven p orbitals, which aren't counted, often outweigh it."]}, "run_times": {"this_property": ["r²SCAN single point with electric field gradients (15 atoms, 243 k-points): 17 s on 4 vCPUs (Intel Xeon).", "r²SCAN single point (15 atoms, 243 k-points): 23 s on 4 vCPUs (Intel Xeon).", "Together these used 2.7 vCPU-minutes."]}}